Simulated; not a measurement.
{"formula": "MgNi2Al9", "space_group": "I4_1/amd", "property": "orbital make-up of the electronic states", "method": {"name": "r²SCAN, with Löwdin's projections of the states", "program": "our DFT code", "known_error": "In our tests on 61 crystals, our DFT code and VASP agreed within 0.05 eV on a centre and 1 point on a share nine times in ten, but another choice of orbitals often changes a share by 10 to 60% of itself, and typically moves a centre by 0.1 eV, or by 0.3 for an early metal's d and 0.7 for a metal's p."}, "notes": ["Our DFT code projects the states on free atoms' orbitals, made orthogonal by Löwdin's method, and our own script averages over energy, so counts and shares are approximate.", "A shell's centre is the mean energy of the middle 80% of its filled states, over all its element's atoms, and its marks are the means around their 10% and 90% points. Its count includes its share of the bonds, so a formally empty shell has one too.", "Energies are from the Fermi level, and states are counted down to −12 eV, or −17 for Al 3p. A shell may have gaps between its marks, so its centre is a mean and needn't be a level. Weight in a distant band can pull a mark far out, and the centre too.", "Densities of states are of both spins, and are converged to about 5%, except beside narrow peaks and in dips. Those at the Fermi level are averaged over about 0.1 eV, so beside a steep edge they take in its tail.", "The rest of the states lies in shells that aren't named, such as most elements' outer s, or in no orbital, as between the atoms. Most metals' empty p shells aren't projected on, so their neighbours' counts and shares take in part of that weight."], "structure": {"origin_choice": 2, "cell": {"a": 10.677, "c": 6.573}, "sites": [["Mg", "4a", 0, 0.75, 0.125], ["Ni", "8d", 0, 0, 0.5], ["Al", "4b", 0, 0.25, 0.375], ["Al", "32i", 0.1217, 0.0583, 0.1812]], "relaxed_in": "r²SCAN", "starting_structure": "a calculated one from the Alexandria database"}, "values": {"filled_shells": {"Ni 3d": {"electrons_per_atom": 8.9, "centre_eV": -2.73, "lower_mark_eV": -4.0, "upper_mark_eV": -1.6}, "Al 3p": {"electrons_per_atom": 2.3, "centre_eV": -4.36, "lower_mark_eV": -8.7, "upper_mark_eV": -1.0}}, "states_at_the_fermi_level_per_eV_per_atom": 0.25, "mean_states_per_eV_per_atom_in_ranges_from_the_fermi_level": {"−1.5 to 0 eV": 0.32, "−0.3 to 0 eV": 0.29, "0 to 0.3 eV": 0.28, "0 to 1.5 eV": 0.37}, "shares_at_the_fermi_level_percent": {"Al 3p": 49, "Ni 3d": 16, "the rest": 35}, "states_at_the_fermi_level_per_eV_per_atom_of_its_element": {"Ni 3d": 0.24, "Al 3p": 0.16}}, "ground_state": {"method": "r²SCAN", "program": "our DFT code", "energy_above_hull_meV_per_atom": 81, "magnetic_order": "none"}, "notes_on_the_results": {"notes": ["Within 1.5 eV of the Fermi level the density of states, per eV and atom and averaged over about 0.1 eV, is highest (0.45) at +1.30 eV. Within 1.5 eV of the Fermi level it is lowest (0.22) at −1.05 eV.", "The remaining notes are on the crystal's structure and ground state.", "Another structure of this formula, one built by analogy in space group P6/mmm, lies 42 meV per atom below the crystal."]}, "run_times": {"this_property": ["Our DFT code, r²SCAN single point with density of states (24 atoms, 7×7×7 k-mesh, 12×12×12 k-mesh for the density of states): 1.8 min on 16 vCPUs (Intel Xeon)."]}}